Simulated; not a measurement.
{"material": "amorphous Ga₀.₆Al₀.₄O₁.₅ on 4H-SiC", "family": "amorphous insulators on GaN and silicon carbide", "design": {"channel": "4H-SiC", "host": "Ga", "guest": "Al", "share": 0.4, "nitrogen": 0}, "what": "one cell of amorphous Ga₀.₆Al₀.₄O₁.₅", "formula": "Al20Ga30O75", "method": "Quenched from the melt with the learned potential PET-MAD, which also gave the vibrations, and relaxed with its cell in r²SCAN (our DFT code). The gap with vibrations is from one snapshot, so its difference from the gap at rest is noisy. A gap is at Γ. It passes over one filled level for every 20 anions, and up to as many empty ones that are spread over fewer than ten atoms. The optical permittivity is from r²SCAN in VASP.", "check_against_measurements": {"summary": "Barriers for holes were compared with 18 photoemission values from three groups, mostly of simple oxides on GaN. A change of insulator within one group's values was 0.63 eV off, against 1.03 eV for predicting no change, but among the metal oxides alone it was hardly better than predicting no change. Barriers for electrons failed the same check (1.6 eV off, no better than no change), and oxynitrides, the interface's own dipole and the other properties are unchecked.", "properties": {"barrier for holes": {"bar": "missed, with an error in a change of 0.63 eV, where 0.5 was allowed and predicting no change gives 1.03", "least_change_taken_as_resolved": "0.65 eV"}}, "failed": {"barrier for electrons": "an error in a change of 1.63 eV, against a bar of 0.50 and 1.60 for predicting no change"}}, "known_limit": "Against 12 measured cases on GaN and SiC, ten of this method's conduction edges were within about 0.8 eV, as often high as low. MgO's was about 3 eV too low, and that of an oxide of Al and Ti 1.5 eV too high. So a change in the barrier for electrons between insulators was no better than predicting none.", "caveats": ["By our own rule, a cell is partly crystallised if its cations' strongest Bragg peak is over half a perfect crystal's. Glassy ones have 0.15 to 0.4 of it, and some lie between.", "The hybrid's gaps of these glasses can miss those of real films by about 2 eV either way. Silica's is 9.9 eV against a measured 8.9 (Afanas'ev and Stesmans, 2000), and MgO's barriers on GaN are 2.3 eV for holes and 0.1 for electrons, against a measured 1.2 and 2.8 (Supardan and colleagues, 2019)."], "quench_ps": 14.1, "partly_crystallised": false, "density_g_cm3": 4.429, "optical_permittivity_zz": 3.179, "gap_ev": {"r2scan": 3.079, "hse06": 4.206, "dielectric_dependent_pbe0": 5.599, "dielectric_dependent_pbe0_with_vibrations": 5.281}, "cations": {"Al": {"anions_around": 4.6, "median_bond_angstrom": 1.83}, "Ga": {"anions_around": 4.6, "median_bond_angstrom": 1.888}}, "largest_force_left_ev_angstrom": 0.03, "structure_from_learned_potential": {"lattice_angstrom": [[11.338, 0.0, 0.0], [0.0, 11.338, 0.0], [0.0, 0.0, 11.338]], "sites_fractional": [["Al", 0.5254, 0.0227, 0.5603], ["O", 0.9913, 0.7122, 0.0841], ["O", 0.8706, 0.2029, 0.9892], ["O", 0.7757, 0.8294, 0.0666], ["Ga", 0.5852, 0.1295, 0.7872], ["Al", 0.1355, 0.8103, 0.8193], ["O", 0.7382, 0.1423, 0.8402], ["Ga", 0.8904, 0.8092, 0.9401], ["Ga", 0.4568, 0.3577, 0.7676], ["Ga", 0.9994, 0.5679, 0.9784], ["Ga", 0.4135, 0.1613, 0.2136], ["O", 0.0424, 0.1356, 0.3504], ["O", 0.8527, 0.2474, 0.6447], ["O", 0.1747, 0.3959, 0.2546], ["O", 0.999, 0.2275, 0.8077], ["Al", 0.7564, 0.5821, 0.817], ["Ga", 0.1428, 0.7839, 0.0997], ["O", 0.2354, 0.2989, 0.9843], ["Al", 0.8722, 0.7926, 0.4605], ["Ga", 0.9071, 0.3499, 0.9039], ["O", 0.3752, 0.0169, 0.626], ["Ga", 0.658, 0.5936, 0.3034], ["O", 0.9875, 0.691, 0.5064], ["O", 0.8806, 0.4594, 0.0252], ["O", 0.7632, 0.7938, 0.5748], ["O", 0.5685, 0.2034, 0.2399], ["O", 0.8724, 0.8231, 0.3035], ["Ga", 0.2249, 0.0466, 0.0102], ["O", 0.2197, 0.6717, 0.1975], ["O", 0.5443, 0.7035, 0.279], ["Ga", 0.5145, 0.8706, 0.3108], ["O", 0.3584, 0.8011, 0.2966], ["O", 0.0169, 0.4492, 0.5853], ["Ga", 0.0239, 0.2873, 0.6449], ["O", 0.8457, 0.59, 0.6806], ["O", 0.979, 0.2839, 0.1737], ["O", 0.554, 0.1984, 0.9506], ["O", 0.4682, 0.657, 0.5462], ["O", 0.7068, 0.4393, 0.5504], ["Al", 0.0218, 0.9949, 0.6009], ["Ga", 0.4717, 0.6122, 0.6972], ["O", 0.5627, 0.1413, 0.4775], ["O", 0.571, 0.5022, 0.1167], ["Ga", 0.9926, 0.9694, 0.3123], ["Al", 0.5724, 0.354, 0.1821], ["Ga", 0.3526, 0.7584, 0.9452], ["Ga", 0.3266, 0.9152, 0.5041], ["Al", 0.405, 0.277, 0.9839], ["Al", 0.3383, 0.6352, 0.4699], ["Ga", 0.5132, 0.0254, 0.0027], ["O", 0.441, 0.6505, 0.8508], ["O", 0.2145, 0.0734, 0.8474], ["O", 0.6337, 0.0097, 0.6686], ["O", 0.4778, 0.0173, 0.8393], ["O", 0.3746, 0.1152, 0.0481], ["O", 0.4661, 0.4187, 0.9184], ["Al", 0.7552, 0.9546, 0.1607], ["O", 0.2627, 0.9047, 0.0816], ["O", 0.777, 0.2161, 0.3693], ["Ga", 0.1282, 0.7297, 0.5819], ["Al", 0.7077, 0.1932, 0.998], ["O", 0.509, 0.8567, 0.0043], ["O", 0.4207, 0.3226, 0.1396], ["O", 0.8905, 0.0341, 0.1868], ["O", 0.8846, 0.6534, 0.8904], ["Al", 0.5003, 0.5584, 0.9817], ["Al", 0.738, 0.3652, 0.4166], ["O", 0.4084, 0.6541, 0.068], ["Al", 0.9595, 0.1469, 0.1006], ["Ga", 0.2016, 0.2411, 0.8341], ["O", 0.1141, 0.8935, 0.2375], ["O", 0.7476, 0.8389, 0.841], ["O", 0.2391, 0.005, 0.4025], ["O", 0.2931, 0.8565, 0.8178], ["Ga", 0.9566, 0.5355, 0.4497], ["O", 0.2179, 0.5673, 0.5433], ["Ga", 0.1897, 0.1639, 0.4309], ["O", 0.489, 0.9026, 0.4698], ["Ga", 0.7273, 0.3474, 0.681], ["Al", 0.8711, 0.141, 0.7644], ["O", 0.6619, 0.9586, 0.2889], ["Ga", 0.6475, 0.1162, 0.3477], ["Ga", 0.9, 0.6906, 0.2168], ["O", 0.357, 0.5376, 0.3391], ["O", 0.0199, 0.4617, 0.8464], ["Ga", 0.9975, 0.5531, 0.7163], ["O", 0.7748, 0.6266, 0.4289], ["Al", 0.2728, 0.9269, 0.2537], ["Al", 0.2461, 0.4284, 0.6049], ["O", 0.7713, 0.6011, 0.1875], ["Al", 0.7275, 0.6133, 0.5804], ["O", 0.3889, 0.4627, 0.6697], ["Al", 0.3824, 0.6623, 0.2229], ["O", 0.6355, 0.6019, 0.7092], ["O", 0.1082, 0.4859, 0.0648], ["O", 0.3039, 0.2201, 0.3155], ["O", 0.8934, 0.0044, 0.6951], ["Ga", 0.7316, 0.4887, 0.0724], ["O", 0.9566, 0.9333, 0.4717], ["O", 0.0003, 0.5877, 0.2995], ["Ga", 0.6477, 0.7865, 0.9641], ["O", 0.1096, 0.1298, 0.0805], ["O", 0.115, 0.8852, 0.6598], ["O", 0.1738, 0.3355, 0.7062], ["O", 0.6347, 0.4281, 0.3185], ["Ga", 0.9345, 0.2547, 0.3255], ["O", 0.022, 0.8858, 0.9006], ["O", 0.103, 0.6747, 0.7338], ["O", 0.673, 0.0483, 0.063], ["Al", 0.3374, 0.9997, 0.7769], ["O", 0.3689, 0.2352, 0.8199], ["O", 0.6977, 0.3229, 0.0895], ["Al", 0.2994, 0.3788, 0.3408], ["O", 0.8914, 0.3959, 0.3946], ["O", 0.5821, 0.2742, 0.7051], ["O", 0.0859, 0.1415, 0.5777], ["O", 0.6572, 0.6176, 0.9456], ["Ga", 0.7553, 0.9047, 0.6923], ["O", 0.2598, 0.772, 0.4996], ["Ga", 0.1326, 0.324, 0.1091], ["Ga", 0.1283, 0.5451, 0.213], ["O", 0.7687, 0.4164, 0.8242], ["O", 0.1851, 0.7217, 0.9511], ["O", 0.4183, 0.9996, 0.2422], ["O", 0.2453, 0.3322, 0.4826]]}, "structure_after_r2scan": {"lattice_angstrom": [[11.13, -0.067, -0.029], [-0.067, 10.975, -0.069], [-0.029, -0.069, 11.762]], "sites_fractional": [["Al", 0.5304, 0.039, 0.5634], ["O", 0.9877, 0.7168, 0.0864], ["O", 0.8754, 0.2047, 0.9908], ["O", 0.7724, 0.8297, 0.0619], ["Ga", 0.5781, 0.1386, 0.7929], ["Al", 0.1294, 0.8094, 0.8214], ["O", 0.7354, 0.1465, 0.8449], ["Ga", 0.8897, 0.8121, 0.9429], ["Ga", 0.4376, 0.3643, 0.7653], ["Ga", 0.0235, 0.5776, 0.9673], ["Ga", 0.4091, 0.1501, 0.21], ["O", 0.0483, 0.1321, 0.3463], ["O", 0.8504, 0.2511, 0.6496], ["O", 0.1812, 0.3862, 0.2498], ["O", 0.9991, 0.2245, 0.8087], ["Al", 0.7564, 0.5848, 0.813], ["Ga", 0.1431, 0.7805, 0.0911], ["O", 0.2364, 0.2939, 0.9804], ["Al", 0.8589, 0.785, 0.4566], ["Ga", 0.9089, 0.3546, 0.9037], ["O", 0.3805, 0.0283, 0.6365], ["Ga", 0.6563, 0.6009, 0.3006], ["O", 0.9855, 0.6912, 0.5033], ["O", 0.8855, 0.4722, 0.0157], ["O", 0.7609, 0.793, 0.5806], ["O", 0.566, 0.1981, 0.2397], ["O", 0.8753, 0.8202, 0.3045], ["Ga", 0.2191, 0.0392, 0.008], ["O", 0.2267, 0.6741, 0.1853], ["O", 0.5416, 0.7142, 0.264], ["Ga", 0.5155, 0.8729, 0.3224], ["O", 0.3433, 0.7706, 0.3395], ["O", 0.0454, 0.4487, 0.5992], ["Ga", 0.0242, 0.2824, 0.6508], ["O", 0.8429, 0.5855, 0.6773], ["O", 0.977, 0.2872, 0.1771], ["O", 0.5529, 0.2007, 0.9534], ["O", 0.4667, 0.6467, 0.5401], ["O", 0.7067, 0.4425, 0.5453], ["Al", 0.0074, 0.0002, 0.5961], ["Ga", 0.4637, 0.6197, 0.6925], ["O", 0.5754, 0.1536, 0.4783], ["O", 0.5715, 0.5047, 0.1129], ["Ga", 0.9884, 0.9647, 0.3125], ["Al", 0.5735, 0.3538, 0.1817], ["Ga", 0.3542, 0.7651, 0.9447], ["Ga", 0.3311, 0.9137, 0.53], ["Al", 0.4049, 0.2773, 0.9836], ["Al", 0.3372, 0.6462, 0.4519], ["Ga", 0.5145, 0.0261, 0.9991], ["O", 0.4436, 0.6577, 0.8476], ["O", 0.2092, 0.0683, 0.8527], ["O", 0.6318, 0.0188, 0.6727], ["O", 0.4804, 0.0107, 0.8425], ["O", 0.3734, 0.1047, 0.053], ["O", 0.4582, 0.42, 0.9143], ["Al", 0.7499, 0.9536, 0.1594], ["O", 0.2631, 0.8849, 0.0463], ["O", 0.7864, 0.2272, 0.3665], ["Ga", 0.1121, 0.7542, 0.5866], ["Al", 0.7105, 0.195, 0.998], ["O", 0.5074, 0.8555, 0.0042], ["O", 0.4207, 0.3177, 0.1353], ["O", 0.8892, 0.0313, 0.1876], ["O", 0.8941, 0.6576, 0.8784], ["Al", 0.5011, 0.5592, 0.9784], ["Al", 0.7535, 0.3812, 0.4143], ["O", 0.4055, 0.6528, 0.0622], ["Al", 0.956, 0.1476, 0.1047], ["Ga", 0.1965, 0.2382, 0.8347], ["O", 0.1205, 0.8959, 0.2361], ["O", 0.744, 0.8405, 0.8407], ["O", 0.2339, 0.9922, 0.4277], ["O", 0.2877, 0.8517, 0.8153], ["Ga", 0.0279, 0.5338, 0.4509], ["O", 0.2027, 0.5543, 0.4908], ["Ga", 0.1892, 0.1607, 0.4354], ["O", 0.4911, 0.9122, 0.4755], ["Ga", 0.7223, 0.355, 0.6768], ["Al", 0.8651, 0.1433, 0.7652], ["O", 0.6618, 0.9615, 0.2885], ["Ga", 0.6531, 0.1252, 0.349], ["Ga", 0.9111, 0.6851, 0.2203], ["O", 0.3679, 0.5291, 0.3273], ["O", 0.0298, 0.4604, 0.8434], ["Ga", 0.9943, 0.5552, 0.7216], ["O", 0.7519, 0.6452, 0.4278], ["Al", 0.2645, 0.9069, 0.2979], ["Al", 0.2241, 0.4293, 0.5962], ["O", 0.7757, 0.5993, 0.1925], ["Al", 0.7214, 0.6153, 0.5785], ["O", 0.364, 0.4734, 0.6729], ["Al", 0.3871, 0.6544, 0.2164], ["O", 0.6309, 0.6012, 0.7075], ["O", 0.1108, 0.4784, 0.0644], ["O", 0.3131, 0.2093, 0.3218], ["O", 0.8856, 0.0059, 0.6935], ["Ga", 0.7369, 0.4925, 0.0723], ["O", 0.9492, 0.932, 0.4701], ["O", 0.0207, 0.5916, 0.2998], ["Ga", 0.6455, 0.7868, 0.9588], ["O", 0.1102, 0.1288, 0.0853], ["O", 0.1049, 0.901, 0.665], ["O", 0.1844, 0.3166, 0.7005], ["O", 0.6422, 0.4305, 0.3148], ["Ga", 0.9471, 0.262, 0.3265], ["O", 0.0225, 0.8947, 0.904], ["O", 0.1052, 0.6779, 0.7243], ["O", 0.6726, 0.0497, 0.0641], ["Al", 0.3364, 0.0028, 0.7817], ["O", 0.3702, 0.226, 0.8211], ["O", 0.7018, 0.3228, 0.093], ["Al", 0.3024, 0.3732, 0.3424], ["O", 0.9172, 0.406, 0.4078], ["O", 0.5727, 0.2835, 0.7077], ["O", 0.0745, 0.1439, 0.5688], ["O", 0.6602, 0.6151, 0.9421], ["Ga", 0.7478, 0.9037, 0.696], ["O", 0.2674, 0.7655, 0.5444], ["Ga", 0.1372, 0.3147, 0.1067], ["Ga", 0.1378, 0.5392, 0.2055], ["O", 0.7699, 0.4163, 0.8206], ["O", 0.1582, 0.6989, 0.9412], ["O", 0.4015, 0.9763, 0.2498], ["O", 0.2388, 0.3251, 0.4782]]}, "run_times": ["r²SCAN and HSE06 on the channel's crystal in our DFT code (8 atoms): 8 s on 16 vCPUs (Intel Xeon).", "melt, quench and vibrations of the glass with PET-MAD, 6 runs (125 atoms): 1,431 to 3,516 s each on 4 vCPUs (AMD EPYC, Intel Xeon).", "r²SCAN relaxation of the glass in our DFT code, 6 runs (125 atoms): 185 to 654 s each on 16 vCPUs (AMD EPYC, Intel Xeon).", "levels of the glass in our DFT code, once with HSE06 and twice with dielectric-dependent PBE0, 6 runs (125 atoms): 289 to 630 s each on 16 vCPUs (AMD EPYC, Intel Xeon).", "melt and quench of the insulator on the channel with PET-MAD, 10 runs (295 atoms): 761 to 2,225 s each on 16 vCPUs (AMD EPYC, Intel Xeon).", "r²SCAN relaxation of the stack in our DFT code, 10 runs (391 atoms): 231 to 528 s each on 16 vCPUs (Intel Xeon)."]}